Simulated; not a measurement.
{"material": "amorphous SiO₂/largely crystalline HfO₂ with an oxide layer of 75% Pa and 25% V", "family": "dipole layers between amorphous silica and largely crystalline hafnia", "design": {"dopant": "V", "codopant": "Pa", "share": 75}, "added_cations_1e14_per_cm2": {"Pa": 5.44, "V": 1.81}, "method": "Learned potentials made this structure. NEP89 quenched the two films, and PET-MAD relaxed them, and then, with every mass set to 25 u, melted the middle of the stack at 5000 K, held it at 3200 K for 4.5 ps, cooled it to 1400 K in 9 ps and then to 100 K, and relaxed it. r²SCAN at 500 eV (PAW, Γ point, dipole correction) then relaxed it for up to 12 steps, towards 0.12 eV/Å. Atoms tagged 0 stayed where the potentials put them, and those tagged 2 moved as one body. The undoped stacks' and crystalline oxides' values were calculated beforehand in the DFT code, with the same PAW files. A threshold shift is the vacuum step of a blank, which is the same stack with a layer of HfO₂, less this stack's.", "check_against_measurements": "This method missed its check: for six elements, differences between mean shifts were 0.32 V off, where 0.25 was allowed and predicting no change gives 0.44. That supports a large change's direction, and not its size. The other quantities are unchecked. No measured shift was compared for Pa. No measured shift was compared for V.", "limits": "There is no silicon channel, gate metal or fixed charge, and the layer was put at the interface by hand. The potentials have no explicit long-range electrostatics. PET-MAD's energies favour large dipoles more than r²SCAN's do, so it probably exaggerates differences between layers. The slab's free faces can set its gap. The melt's height is fixed by an assumed volume for each oxide, which the added thickness mostly repeats.", "note": "This is one small glass. Its step scatters from glass to glass by 0.6 to 1.2 V, depending on the layer, so only the mean of many is a prediction. A state's shares are as the DFT code divides it among the atoms, and another division would give other shares.", "zero_of_the_shifts": "The blank only adds HfO₂ to HfO₂, which should shift nothing, yet its vacuum step lies 0.26 ± 0.05 V from that of the stack with no layer, for an unknown cause. So the zero of these shifts is unsure by about that much, and those from the blank were mostly more negative than the measured ones.", "threshold_shift_of_all_cells_V": {"mean": -0.267, "standard_error": 0.06, "cells": 127, "mean_from_the_stack_with_no_layer": -0.001}, "r2SCAN": {"vacuum_step_hafnia_less_silica_eV": -2.247, "slab_gap_eV": 2.677, "highest_filled_state_shares": {"O": 0.94, "Si": 0.03, "Hf": 0.0, "Pa": 0.03, "V": 0.0}, "lowest_empty_state_shares": {"O": 0.23, "Si": 0.01, "Hf": 0.01, "Pa": 0.15, "V": 0.6}, "threshold_shift_V": 1.281, "largest_force_left_eV_per_angstrom": 0.627, "dopants": {"Pa": {"effective_coordination_number": 5.13, "oxygen_bond_angstrom": 2.17, "share_of_its_oxygens_on_Si": 0.35, "share_of_its_oxygens_on_Hf": 0.35}, "V": {"effective_coordination_number": 3.81, "oxygen_bond_angstrom": 1.713, "share_of_its_oxygens_on_Si": 0.25, "share_of_its_oxygens_on_Hf": 0.25}}, "Si_O_Si_bridges": 41, "oxygens_on_one_Si": 15, "O_O_bonds": 0}, "HSE06_on_that_structure": {"vacuum_step_hafnia_less_silica_eV": -2.404, "slab_gap_eV": 3.938}, "structure_from_the_learned_potentials": {"cell_angstrom": [10.5, 10.5, 30.0], "elements": "O Si Si Si O O O Si O O O O O O O Si O O Si Si O O Si O O Si O O Si O Si O Si O Si O O O Si O O O O O Si Si O O O Si O O O O Si O O Si O O O O O Si O Si O Si Si Si O O O O Hf O O O Hf Hf O Hf O Hf Hf O O Hf O O O O Hf O O O O Hf Hf O O O Hf O O Hf O O O O Hf O Hf Hf O O Hf Hf Hf O O O O O O O O O Hf O O Hf Hf Hf Hf O O O O Hf O O O O O Pa O O O O O O O O O O V O Pa O O O Pa Pa V Pa O O Pa O O O", "tags": "0001010110010101001110110111000101111000000100001001010101111010110001011212121111122222121211121222222211212221121212112122121111212212112221111111111111111111111111111111", "positions_angstrom": [[7.743, 0.365, 5.718], [9.655, 6.299, 8.337], [7.18, 1.645, 6.593], [8.981, 6.259, 11.331], [1.966, 5.513, 5.92], [2.286, 3.466, 9.742], [10.245, 7.582, 7.552], [2.372, 8.932, 10.412], [1.194, 1.827, 11.397], [6.762, 8.245, 5.524], [7.498, 1.3, 8.171], [7.972, 1.879, 11.309], [8.402, 5.485, 7.686], [9.32, 2.623, 15.318], [0.429, 5.288, 8.259], [4.763, 1.737, 17.337], [3.124, 0.401, 6.945], [3.268, 7.054, 7.683], [1.306, 6.831, 12.004], [5.934, 7.134, 13.826], [5.386, 6.767, 12.346], [9.973, 4.476, 5.967], [4.183, 6.858, 11.276], [3.847, 8.386, 10.817], [5.882, 6.712, 7.511], [10.068, 3.526, 14.187], [6.939, 4.514, 16.95], [7.165, 9.916, 10.242], [1.796, 0.036, 7.815], [5.55, 1.588, 6.394], [4.544, 6.226, 8.269], [1.264, 7.79, 10.68], [3.195, 3.532, 8.361], [9.192, 6.742, 9.781], [8.944, 3.215, 11.264], [5.165, 9.161, 16.412], [9.626, 3.087, 12.727], [1.057, 1.199, 8.709], [6.973, 10.341, 8.72], [4.412, 6.795, 5.384], [4.245, 4.676, 7.887], [9.366, 8.758, 5.532], [4.045, 2.17, 8.47], [2.824, 6.186, 11.907], [7.913, 9.271, 6.113], [8.308, 4.665, 6.289], [7.144, 5.593, 5.486], [2.264, 9.379, 8.86], [8.651, 9.291, 18.962], [2.872, 6.86, 6.105], [5.365, 10.351, 8.362], [4.671, 6.192, 9.875], [7.734, 9.245, 7.762], [2.095, 10.042, 11.547], [6.051, 6.814, 5.899], [10.024, 3.051, 10.013], [7.751, 3.126, 6.263], [0.91, 0.444, 12.146], [4.258, 3.262, 17.198], [0.079, 7.1, 16.372], [8.277, 7.434, 12.137], [1.903, 3.441, 7.349], [0.03, 5.868, 11.873], [0.908, 4.65, 6.826], [8.886, 8.186, 14.814], [1.73, 1.814, 14.734], [0.64, 10.018, 6.844], [0.274, 8.526, 6.352], [4.538, 0.976, 7.512], [1.024, 2.404, 9.885], [1.712, 7.989, 5.714], [4.66, 6.766, 14.849], [0.816, 5.991, 18.863], [2.209, 5.762, 22.794], [9.903, 2.373, 20.451], [10.182, 2.267, 22.588], [6.99, 6.137, 14.618], [2.21, 9.263, 22.797], [4.696, 2.114, 20.521], [4.802, 5.878, 20.484], [3.28, 5.362, 19.305], [10.008, 5.741, 20.422], [8.863, 7.482, 20.657], [3.676, 9.261, 24.195], [6.34, 0.518, 23.093], [7.455, 2.269, 22.795], [4.928, 5.767, 22.61], [6.34, 7.516, 23.093], [3.292, 7.463, 17.463], [4.971, 0.515, 24.567], [8.433, 2.401, 18.796], [7.786, 4.018, 24.611], [10.029, 9.272, 20.466], [3.579, 0.661, 17.552], [0.89, 0.51, 20.982], [7.453, 9.268, 22.798], [3.605, 7.535, 20.71], [3.676, 2.261, 24.195], [8.932, 2.266, 24.175], [10.225, 7.517, 24.542], [7.784, 0.519, 24.61], [10.181, 5.766, 22.588], [3.675, 5.761, 24.192], [4.927, 9.267, 22.612], [0.871, 7.492, 20.963], [2.144, 0.533, 19.327], [2.528, 7.511, 24.611], [0.487, 1.72, 18.795], [2.528, 4.012, 24.61], [4.971, 7.513, 24.568], [1.096, 0.512, 23.076], [5.794, 3.951, 20.671], [2.16, 7.5, 19.273], [1.096, 4.011, 23.073], [3.584, 0.423, 20.815], [2.527, 0.511, 24.616], [7.369, 4.242, 18.948], [8.932, 5.765, 24.175], [9.829, 1.717, 16.967], [3.015, 2.505, 19.507], [10.226, 4.013, 24.544], [8.692, 4.119, 20.602], [10.223, 0.516, 24.543], [4.971, 4.015, 24.569], [8.134, 0.308, 14.158], [4.928, 2.268, 22.612], [6.119, 0.569, 20.936], [0.038, 3.828, 17.382], [4.783, 9.257, 20.509], [6.13, 7.536, 20.944], [2.21, 2.26, 22.797], [7.449, 7.61, 19.184], [1.095, 7.512, 23.073], [8.932, 9.266, 24.175], [7.461, 0.459, 19.202], [7.455, 5.767, 22.796], [8.858, 0.588, 20.678], [0.741, 3.985, 20.841], [7.786, 7.516, 24.61], [6.34, 4.017, 23.094], [10.181, 9.266, 22.588], [3.378, 9.299, 18.971], [0.955, 9.23, 19.02], [8.61, 5.816, 18.713], [2.47, 9.391, 15.845], [8.727, 6.162, 15.966], [3.32, 1.72, 14.419], [2.813, 5.09, 16.391], [1.178, 3.247, 14.242], [1.09, 0.582, 13.795], [9.937, 10.292, 11.97], [6.15, 9.296, 19.031], [6.378, 8.708, 13.929], [8.308, 4.718, 11.211], [7.515, 7.685, 17.048], [5.796, 1.29, 13.18], [3.651, 9.118, 17.04], [9.748, 5.071, 14.545], [1.878, 4.139, 18.071], [6.031, 5.962, 18.922], [1.314, 1.656, 16.273], [7.885, 0.589, 17.168], [7.795, 10.392, 12.168], [0.479, 8.775, 15.082], [5.026, 2.049, 14.403], [4.894, 5.192, 16.189], [5.605, 1.368, 15.97], [10.029, 10.202, 16.242], [7.444, 9.562, 15.727], [5.726, 1.778, 18.693], [1.186, 7.684, 13.415], [5.224, 3.73, 14.473]]}, "structure_after_r2SCAN": {"cell_angstrom": [10.5, 10.5, 30.0], "elements": "O Si Si Si O O O Si O O O O O O O Si O O Si Si O O Si O O Si O O Si O Si O Si O Si O O O Si O O O O O Si Si O O O Si O O O O Si O O Si O O O O O Si O Si O Si Si Si O O O O Hf O O O Hf Hf O Hf O Hf Hf O O Hf O O O O Hf O O O O Hf Hf O O O Hf O O Hf O O O O Hf O Hf Hf O O Hf Hf Hf O O O O O O O O O Hf O O Hf Hf Hf Hf O O O O Hf O O O O O Pa O O O O O O O O O O V O Pa O O O Pa Pa V Pa O O Pa O O O", "tags": "0001010110010101001110110111000101111000000100001001010101111010110001011212121111122222121211121222222211212221121212112122121111212212112221111111111111111111111111111111", "positions_angstrom": [[7.743, 0.365, 5.718], [9.655, 6.299, 8.337], [7.18, 1.645, 6.593], [9.048, 6.088, 11.271], [1.966, 5.513, 5.92], [2.344, 3.487, 9.759], [10.245, 7.582, 7.552], [2.438, 8.865, 10.364], [1.279, 1.799, 11.348], [6.762, 8.245, 5.524], [7.498, 1.3, 8.171], [8.086, 1.924, 11.062], [8.402, 5.485, 7.686], [9.745, 2.633, 15.158], [0.429, 5.288, 8.259], [5.307, 2.036, 17.146], [3.124, 0.401, 6.945], [3.268, 7.054, 7.683], [1.449, 6.758, 11.934], [6.782, 7.178, 13.315], [5.619, 6.835, 12.206], [9.973, 4.476, 5.967], [4.327, 6.856, 11.263], [3.922, 8.366, 10.785], [5.882, 6.712, 7.511], [10.384, 3.54, 13.982], [7.719, 4.627, 16.778], [7.196, 9.966, 10.264], [1.796, 0.036, 7.815], [5.55, 1.588, 6.394], [4.544, 6.226, 8.269], [1.38, 7.665, 10.588], [3.195, 3.532, 8.361], [9.204, 6.775, 9.806], [9.077, 3.195, 11.119], [5.766, 9.514, 16.048], [9.705, 3.103, 12.608], [1.057, 1.199, 8.709], [6.973, 10.341, 8.72], [4.412, 6.795, 5.384], [4.245, 4.676, 7.887], [9.366, 8.758, 5.532], [4.045, 2.17, 8.47], [2.982, 6.149, 11.916], [7.913, 9.271, 6.113], [8.308, 4.665, 6.289], [7.144, 5.593, 5.486], [2.264, 9.379, 8.86], [9.225, 9.418, 18.75], [2.872, 6.86, 6.105], [5.365, 10.351, 8.362], [4.72, 6.162, 9.856], [7.734, 9.245, 7.762], [2.118, 9.958, 11.492], [6.051, 6.814, 5.899], [10.156, 3.097, 9.911], [7.751, 3.126, 6.263], [0.994, 0.415, 12.09], [4.751, 3.555, 17.048], [0.584, 7.165, 16.236], [8.099, 6.944, 12.25], [1.903, 3.441, 7.349], [0.093, 5.863, 11.838], [0.908, 4.65, 6.826], [9.396, 8.219, 14.704], [2.088, 1.867, 14.502], [0.64, 10.018, 6.844], [0.274, 8.526, 6.352], [4.538, 0.976, 7.512], [1.119, 2.397, 9.851], [1.712, 7.989, 5.714], [5.276, 7.01, 14.614], [1.421, 6.103, 18.632], [2.828, 5.884, 22.56], [10.524, 2.487, 20.23], [10.801, 2.388, 22.354], [7.444, 6.21, 14.558], [2.829, 9.384, 22.563], [5.275, 2.256, 20.303], [5.393, 5.991, 20.254], [3.828, 5.549, 19.126], [10.616, 5.865, 20.186], [9.495, 7.614, 20.45], [4.295, 9.383, 23.961], [6.959, 0.64, 22.859], [8.074, 2.391, 22.561], [5.546, 5.889, 22.377], [6.959, 7.638, 22.859], [4.303, 7.542, 17.249], [5.59, 0.637, 24.333], [9.05, 2.49, 18.608], [8.405, 4.14, 24.378], [10.632, 9.407, 20.232], [4.193, 0.879, 17.39], [1.498, 0.646, 20.748], [8.072, 9.39, 22.564], [4.222, 7.68, 20.495], [4.294, 2.382, 23.961], [9.551, 2.388, 23.942], [10.844, 7.638, 24.308], [8.403, 0.641, 24.376], [10.8, 5.887, 22.354], [4.293, 5.883, 23.959], [5.546, 9.388, 22.378], [1.52, 7.598, 20.719], [2.746, 0.658, 19.072], [3.146, 7.632, 24.377], [1.111, 1.871, 18.566], [3.147, 4.133, 24.377], [5.59, 7.634, 24.334], [1.715, 0.633, 22.842], [6.391, 4.079, 20.49], [2.788, 7.571, 19.076], [1.714, 4.133, 22.839], [4.187, 0.535, 20.545], [3.146, 0.633, 24.382], [7.952, 4.342, 18.758], [9.551, 5.887, 23.941], [10.303, 1.823, 16.816], [3.592, 2.658, 19.333], [10.845, 4.135, 24.31], [9.302, 4.235, 20.378], [10.842, 0.638, 24.309], [5.59, 4.137, 24.335], [8.317, 0.514, 14.124], [5.547, 2.39, 22.378], [6.709, 0.703, 20.702], [0.527, 3.974, 17.206], [5.378, 9.384, 20.278], [6.738, 7.663, 20.716], [2.829, 2.382, 22.563], [8.039, 7.725, 18.999], [1.714, 7.634, 22.839], [9.55, 9.388, 23.941], [8.033, 0.586, 19.005], [8.073, 5.888, 22.562], [9.465, 0.705, 20.46], [1.356, 4.11, 20.587], [8.404, 7.638, 24.376], [6.959, 4.139, 22.86], [10.8, 9.388, 22.354], [3.963, 9.392, 18.705], [1.556, 9.346, 18.803], [9.206, 5.958, 18.525], [2.998, 9.381, 15.845], [9.201, 6.129, 15.922], [3.685, 1.813, 14.209], [3.23, 5.324, 16.273], [1.482, 3.227, 13.874], [1.398, 0.566, 13.707], [9.983, 10.356, 12.008], [6.714, 9.424, 18.787], [6.987, 8.841, 13.573], [8.359, 4.632, 11.042], [8.005, 7.768, 16.896], [6.116, 1.578, 12.941], [4.346, 9.235, 16.849], [10.133, 5.073, 14.406], [2.416, 4.218, 17.867], [6.639, 6.047, 18.725], [1.773, 1.798, 16.068], [8.354, 0.736, 16.988], [7.808, 10.647, 12.163], [0.965, 8.8, 15.017], [5.348, 2.323, 14.202], [5.317, 5.585, 15.909], [6.061, 1.732, 15.717], [10.435, 10.272, 16.057], [8.001, 9.616, 15.617], [6.323, 2.045, 18.475], [1.383, 7.684, 13.288], [5.444, 4.011, 14.264]]}, "run_times": ["melt and quench of 2 cells with the learned potential PET-MAD, 64 runs (172 atoms): 1,989 to 6,439 s each on 4 vCPUs (AMD EPYC, Intel Xeon).", "r²SCAN relaxation, 128 runs (172 atoms): 423 to 2,079 s each on 16 vCPUs (AMD EPYC, Intel Xeon).", "HSE06 single point, 4 runs (172 atoms): 623 to 1,666 s each on 16 vCPUs (AMD EPYC, Intel Xeon)."]}